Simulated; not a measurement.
{"formula": "SnVF2", "space_group": "C2/m", "property": "Bader charges", "method": {"name": "r²SCAN+U+rVV10 (U = 1 eV on V), with Bader's analysis of the density", "program": "our DFT code", "known_error": "In our tests on over 100 crystals, our DFT code's and VASP's mean charges of an element differed by 0.01 e in the median, and by about 0.3 e at most, in perchlorates, where our DFT code's match a calculation with all the electrons."}, "notes": ["A Bader charge is not an oxidation state: in a salt it's usually smaller, and in an alloy it also counts how the atoms share the space.", "Our own script averages the atoms' charges, and gives any maximum of the density on a bond between two like atoms of a non-metal or metalloid to those atoms.", "Electrons between the atoms, as in an electride, count as an atom's unless the density has a maximum there.", "The values leave out spin–orbit coupling.", "The remaining notes are on the crystal's structure and ground state.", "A non-collinear magnetic order, of which none was calculated, may be lower.", "r²SCAN+U+rVV10 can choose the wrong magnetic order, or give one to a crystal that really has none.", "With a U, an order of the d orbitals can distort a crystal far more than it really does."], "caution": "The crystal's structure or ground state is in some doubt; see the notes after the results.", "values": {"mean_charges_e": {"Sn": 0.06, "V": 1.6, "F": -0.83}, "mean_basin_volumes_Å3": {"Sn": 35.6, "V": 10.9, "F": 14.3}}, "structure": {"cell": {"a": 5.451, "b": 3.22, "c": 8.767, "beta": 102.74}, "sites": [["Sn", "2a", 0, 0, 0], ["V", "2d", 0, 0.5, 0.5], ["F", "4i", 0.2036, 0, 0.6148]], "relaxed_in": "r²SCAN+U+rVV10 (U = 1 eV on V)", "starting_structure": "a calculated one from the Alexandria database"}, "ground_state": {"method": "r²SCAN+U+rVV10", "program": "our DFT code", "energy_above_hull_meV_per_atom": 268, "magnetic_order": "antiferromagnetic"}, "notes_on_the_results": {"notes": ["The remaining notes are on the crystal's structure and ground state.", "The crystal's relaxation began in space group R-3m with 4 atoms in the primitive cell, and didn't keep that symmetry.", "The crystal comes out as a metal with its U, which suits insulators: a U favours moments, and an order of charges or orbitals that would open a gap can be missed."]}, "run_times": {"this_property": ["Our DFT code, r²SCAN+U+rVV10 single point with Bader charges (8 atoms, 1,728 k-points, spin-polarised): 98 s on 16 vCPUs (AMD EPYC)."]}}